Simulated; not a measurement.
{"formula": "Ag3NbS4", "space_group": "P-43m", "property": "point defect", "of": {"defect": "Ag vacancy"}, "method": {"name": "HSE06 supercell at one k-point, with the atoms held where r²SCAN+rVV10 left them after a search in PBEsol, and corrected for its size", "program": "VASP 6.6.1, with our DFT code for the band gap and the permittivities, and pydefect 0.10.1 for the correction"}, "notes": ["Charges from +1 to −1 were calculated, in a supercell of 48 atoms whose images lie 10.4 Å apart. There, at one mean-value k-point, away from Γ, VASP relaxed five defect structures with PBEsol, and then, with r²SCAN+rVV10, the best at each charge that the defect held. A relaxation stops, often at its first step in the second functional, once it is predicted to gain under 4 meV more in the first or 8 meV in the second, and that gain is counted. One that runs out of steps may have up to 50 meV left. The size correction (after Kumagai and Oba) uses a static permittivity of 5.2.", "The remaining notes are on the crystal's structure and ground state.", "r²SCAN+rVV10 puts Cu's and Ag's filled d levels too high, so such a compound's gap is typically 0.6 to 1.1 eV too narrow, and can close."], "caution": "Some of these results are doubtful; see the notes after them.", "structure": {"cell": {"a": 5.988}, "sites": [["Ag", "3c", 0, 0.5, 0.5], ["Nb", "1b", 0.5, 0.5, 0.5], ["S", "4e", 0.2741, 0.2741, 0.2741]], "relaxed_in": "r²SCAN+rVV10", "starting_structure": "a calculated one, made by putting other elements into a structure from the Materials Project or the Crystallography Open Database and relaxing it with the learned potential PET-OMat"}, "values": {"host_band_gap_eV": 2.56, "stable_charges": [0, -1], "transition_levels": [{"charges": "0/-1", "above_valence_band_eV": null, "below_conduction_band_eV": null}]}, "ground_state": {"method": "r²SCAN+rVV10", "program": "our DFT code", "energy_above_hull_meV_per_atom": 41, "magnetic_order": "none"}, "notes_on_the_results": {"notes": ["VASP then ran HSE06 on three of the defect's structures and on the perfect cell, with the atoms held. Those are the states that were stable in r²SCAN or might become so, and the hybrid hasn't tested any other charge. The valence-band top is the perfect cell's highest level, moved by r²SCAN's step from its k-point to the true top, and the gap of 2.6 eV is HSE06's by our DFT code.", "A carrier is widely spread in the hybrid. In so small a cell its exchange with itself and the size correction then make its level too deep, so that isn't settled. In our tests such acceptors came out 0.15 to 0.35 eV deeper than measured.", "As the Fermi level rises through the gap, the defect's charge goes from 0 to −1. (0/−1) isn't settled, and came out 0.44 eV above the valence-band top and 2.12 eV below the conduction-band bottom. No positive state was found to be stable in the gap (though the crossing (+1/0) lies only 0.07 eV inside the valence band).", "Counting from the valence-band top, the study from r²SCAN+rVV10's energies, in the same gap, has (0/−1) at 0.28 eV.", "At a charge of −1, its 4 nearest S (at first 2.52 Å away) move about 0.1 Å inwards, and its 2 nearest Nb (at first 2.99 Å away) move by under 0.05 Å on average. At a charge of 0, with one unpaired electron, its 4 nearest S (at first 2.52 Å away) move about 0.1 Å inwards, and its 2 nearest Nb (at first 2.99 Å away) move about 0.05 Å inwards.", "At a charge of 0 a carrier has a wide orbital, which in so small a cell gains up to 0.10 eV too much by exchange with itself, so it may be bound that much less.", "HSE06 often makes so wide a gap too narrow, by a few tenths of an eV or, in the widest, by over 2 eV, so levels may lie further from one edge or both than is given, and one just inside the true gap may be missed."], "on_the_method": {"known_error": "This sort of defect wasn't checked systematically, but donors' levels deeper than 0.1 eV were 0.3 eV from measured ones on average, and anion vacancies' 0.5 eV."}}, "run_times": {"this_property": ["Our DFT code, r²SCAN single point, 2 runs (8 atoms): 8 s (54 k-points) and 12 s (256 k-points) on 4 vCPUs (AMD EPYC).", "Our DFT code, r²SCAN single point with band energies, 2 runs (8 atoms, 54 k-points): 11 s (bands at 19 k-points) and 13 s (bands at 13 k-points) on 4 vCPUs (AMD EPYC).", "Our DFT code, HSE06 single point with band energies (8 atoms, 54 k-points, bands at 2 k-points): 43 s on 16 vCPUs (AMD EPYC).", "Our DFT code, r²SCAN single point with band energies (8 atoms, 5×5×5 k-mesh, bands at 4 k-points): 6 s on 4 vCPUs (Intel Xeon).", "Our DFT code, r²SCAN DFPT Γ-point phonons, permittivity and Born charges with their ground state (8 atoms, 5×5×5 k-mesh, further k-points of its own for the field's response): 26 s on 16 vCPUs (AMD EPYC).", "pydefect, finite-size charge corrections, 8 runs: 2 to 3 s each on 4 vCPUs, summing to 20 s.", "Its runs, timed or not, include those on the perfect crystal, and the semilocal search for the defect's structures."]}}